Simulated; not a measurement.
{"formula": "In3Ga2Bi4", "space_group": "C2/m", "property": "plasma frequency and Fermi velocity", "method": {"name": "r²SCAN+rVV10", "program": "The DFT code and BoltzTraP2 26.3.1", "known_error": "In our tests on 28 metals, its plasma frequencies missed the measured ones by 13% in the median and were mostly too high, most of all in the magnets Fe and FeSn, at 1.7 and 2.6 times the measured."}, "notes": ["BoltzTraP2 interpolated the bands from 4912 irreducible k-points. The sums over the Fermi surface are at 300 K, without spin–orbit coupling. The plasma frequency is Drude's, unscreened. All electrons are taken to have one mean free path λ, which isn't calculated. Correlations that make electrons heavier are left out."], "structure": {"cell": {"a": 13.457, "b": 4.354, "c": 10.24, "beta": 122.85}, "sites": [["In", "2a", 0, 0, 0], ["In", "4i", 0.3687, 0, 0.3293], ["Ga", "4i", 0.2945, 0, 0.6532], ["Bi", "4i", 0.0707, 0, 0.3607], ["Bi", "4i", 0.3219, 0, 0.9525]], "relaxed_in": "r²SCAN+rVV10", "starting_structure": "a calculated one from the Alexandria database"}, "values": {"plasma_frequency_eV": 4.89, "rms_fermi_velocity_1e5_m_per_s": 7.87, "resistivity_times_mean_free_path_1e-16_ohm_m2": 17.7, "lowest_plasma_frequency_eV": 4.1, "highest_plasma_frequency_eV": 5.45, "resistivity_times_mean_free_path_along_best_axis_1e-16_ohm_m2": 14.3, "resistivity_times_mean_free_path_along_worst_axis_1e-16_ohm_m2": 23.9}, "ground_state": {"method": "r²SCAN+rVV10", "program": "dft", "energy_above_hull_meV_per_atom": 92, "magnetic_order": "none"}, "notes_on_the_results": {"notes": ["The plasma frequency is 5.45 eV along b, 5.02 at 4° from [10−1] and 4.10 at 20° from the normal to the ab plane, with a root mean square of 4.89. On their own k-mesh, these sums have 0.41 states per eV and atom at the Fermi level.", "The resistivity times λ is 14.3 × 10⁻¹⁶ Ω m² along b, 17.4 at 17° from a and 23.9 at 17° from the normal to the ab plane, with a harmonic mean of 17.7."]}, "run_times": {"this_property": ["r²SCAN+rVV10 single point with band energies, 11 runs (9 atoms, 200 k-points): from 9 s (bands at 88 k-points) to 55 s (bands at 1,637 k-points) on 16 vCPUs (AMD EPYC), summing to 4.9 min.", "BoltzTraP2, band interpolation and Boltzmann transport, 4 runs (9 atoms, 6 bands): from 8 s (88 irreducible k-points) to 19 s (1,667 irreducible k-points) on 4 vCPUs (Intel Xeon), summing to 46 s.", "BoltzTraP2, band interpolation and Boltzmann transport (9 atoms, 6 bands, 4,912 irreducible k-points): 59 s on 32 vCPUs (Intel Xeon).", "Together these used 1.9 vCPU-hours."]}}